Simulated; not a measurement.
{"formula": "BaBiSe2F", "space_group": "P4/nmm", "property": "Seebeck coefficient against doping and temperature", "of": {"carriers": "holes"}, "method": {"name": "Boltzmann equation at a constant relaxation time, on r²SCAN's bands with spin–orbit coupling and without rVV10", "program": "The DFT code and BoltzTraP2 26.3.1", "known_error": "In our tests on 18 doped crystals with gaps under 1 eV in r²SCAN, it missed 76 measured coefficients by 24 μV/K in the median, and nine in ten by under 100. Our checks add no k-points between the lines that a note describes, so a value can occasionally be off by several times what they show, above all where many bands cross near an edge, as in a supercell."}, "notes": ["The undoped values hang on the gap, and the coefficient above all on the assumption that electrons and holes have the same relaxation time. At 300 K they hold only for a perfect crystal, since a real one's defects can outnumber so few carriers.", "Each mass is that of one parabolic band with as many holes and the same conductivity or Seebeck coefficient. Those are of the holes alone, and count the undoped crystal's own among them.", "While one sign of carrier conducts, the coefficient depends on how the relaxation time changes with energy, and not on its length. The second set of values has scattering in proportion to the density of states, which in doped crystals missed measurements by more, nearly always falling short, and sometimes had the wrong sign.", "Doping only moves the Fermi level in the static crystal's bands, which is crude at 10²¹ per cm³. Phonon drag and polarons are left out, and whether the crystal can be so doped or so heated isn't calculated.", "The remaining notes are on the crystal's structure and ground state.", "The ground state's two gaps alone don't show whether spin–orbit coupling has inverted the bands.", "Without spin–orbit coupling, the gap in r²SCAN+rVV10 of a compound of Pb, Bi or Po can be far wider than the real one, as it is in PbTe and Bi₂Te₃.", "With spin–orbit coupling a gap in r²SCAN+rVV10 is usually too narrow, unless the bands are inverted, so it needn't be nearer the real one than the gap without."], "caution": "Some of these results are doubtful; see the notes after them.", "values": {"net_doping_per_cm3": [1e+18, 1e+19, 1e+20, 1e+21], "seebeck_coefficient_microvolt_per_K": {"300 K": [543, 347, 158, 64], "600 K": [-263, 171, 266, 121], "900 K": [-232, -209, 150, 165]}, "seebeck_coefficient_with_scattering_by_density_of_states_microvolt_per_K": {"300 K": [496, 304, 113, -34], "600 K": [-391, -196, 177, 22], "900 K": [-274, -286, -188, 57]}, "seebeck_coefficient_by_axis_microvolt_per_K": {"a": {"300 K": [542, 347, 158, 63], "600 K": [-264, 169, 265, 120], "900 K": [-233, -211, 148, 165]}, "c": {"300 K": [612, 418, 258, 127], "600 K": [572, 539, 356, 166], "900 K": [458, 460, 377, 182]}}, "conductivity_over_relaxation_time_1e18_per_ohm_m_s": {"300 K": [0.047, 0.47, 3.9, 16], "600 K": [0.4, 0.34, 2.2, 14], "900 K": [2.6, 2.2, 1.9, 11]}, "conductivity_over_relaxation_time_by_axis_1e18_per_ohm_m_s": {"a": {"300 K": [0.071, 0.7, 5.9, 24], "600 K": [0.59, 0.51, 3.2, 20], "900 K": [3.9, 3.3, 2.9, 16]}, "c": {"300 K": [0.0005, 0.0049, 0.047, 0.59], "600 K": [0.0018, 0.0056, 0.053, 0.53], "900 K": [0.0095, 0.012, 0.047, 0.42]}}, "undoped_seebeck_coefficient_microvolt_per_K": {"300 K": -431, "600 K": -298, "900 K": -234}, "undoped_seebeck_coefficient_with_scattering_by_density_of_states_microvolt_per_K": {"300 K": -653, "600 K": -390, "900 K": -273}, "undoped_seebeck_coefficient_by_axis_microvolt_per_K": {"a": {"300 K": -432, "600 K": -300, "900 K": -235}, "c": {"300 K": 646, "600 K": 557, "900 K": 457}}, "undoped_conductivity_over_relaxation_time_1e18_per_ohm_m_s": {"300 K": 0.0038, "600 K": 0.45, "900 K": 2.7}, "undoped_conductivity_over_relaxation_time_by_axis_1e18_per_ohm_m_s": {"a": {"300 K": 0.0058, "600 K": 0.67, "900 K": 4.0}, "c": {"300 K": 1.1e-05, "600 K": 0.0015, "900 K": 0.0092}}, "undoped_carriers_of_each_sign_per_cm3": {"300 K": 1.8e+16, "600 K": 2.7e+18, "900 K": 1.9e+19}, "fermi_level_below_the_valence_band_top_eV": {"300 K": [-0.11, -0.05, 0.02, 0.13], "600 K": [-0.23, -0.17, -0.05, 0.09], "900 K": [-0.28, -0.26, -0.15, 0.05]}, "conductivity_mass_in_electron_masses": {"300 K": [0.59, 0.61, 0.72, 1.7], "600 K": [1.2, 1.2, 1.3, 2.1], "900 K": [1.9, 1.9, 2.0, 2.6]}, "seebeck_mass_in_electron_masses": {"300 K": [1.5, 1.5, 1.4, 2.2], "600 K": [1.8, 1.8, 1.9, 2.3], "900 K": [2.2, 2.2, 2.2, 2.4]}, "highest_power_factor_over_relaxation_time_1e10_W_per_m_K2_s": {"300 K": 10, "600 K": 21, "900 K": 30}, "doping_at_that_power_factor_per_cm3": {"300 K": 7e+19, "600 K": 5e+20, "900 K": 1e+21}, "seebeck_coefficient_at_that_power_factor_microvolt_per_K": {"300 K": 182, "600 K": 157, "900 K": 165}, "gap_of_these_bands_eV": 0.41}, "structure": {"origin_choice": 2, "cell": {"a": 4.263, "c": 14.737}, "sites": [["Ba", "2c", 0.25, 0.25, 0.1048], ["Bi", "2c", 0.25, 0.25, 0.6254], ["Se", "2c", 0.25, 0.25, 0.3952], ["Se", "2c", 0.25, 0.25, 0.8023], ["F", "2a", 0.75, 0.25, 0]], "relaxed_in": "r²SCAN+rVV10", "starting_structure": "a calculated one, made by putting other elements into a structure from the Materials Project or the Crystallography Open Database and relaxing it with the learned potential PET-OMat"}, "ground_state": {"method": "r²SCAN+rVV10", "program": "dft", "energy_above_hull_meV_per_atom": 26, "magnetic_order": "none"}, "notes_on_the_results": {"notes": ["The undoped crystal's own electrons and holes change the coefficient by 10 μV/K or more up to 10¹⁹ per cm³ at 600 K and up to 10²⁰ at 900 K, and the second set's often at heavier doping and lower temperature too. Those values, of which some even have their sign reversed, hang on the gap, and on giving electrons and holes the same relaxation time. r²SCAN usually makes a gap too narrow. HSE06 gives these bands a gap of 0.54 eV.", "The bands have a gap of 0.41 eV, against a gap of 0.88 eV without spin–orbit coupling.", "The sums count the calculated bands' states within 1.2 eV of the band edges, with BoltzTraP2's limit on the Fermi function's argument (fd._FD_XMAX) set to 60. For the second set, our script finds the mean squared velocity at each energy in bins of 0.005 meV, on up to eight randomly shifted k-meshes.", "BoltzTraP2 interpolated the bands from 657 k-points that symmetry leaves distinct, and misses further points near the edges by about 4 meV. The crystal's lattice planes lie up to 14.7 Å apart, so each k-point near a band edge was put on a line of 16 across the zone, at right angles to those planes. As a check, the sums were repeated with lines of half as many, and with a Fourier series that is smoother from one line to the next, each time with other random shifts. That changes the given tables of Seebeck coefficients and conductivities by 2% or less, with a coefficient's size taken as at least 86 μV/K and at most 500.", "The values without an axis are for grains of all orientations side by side. It can conduct under 5% as well along c as it does at best, so the coefficient there is of little use, and a few carriers of the other sign can set it.", "The highest power factor is sought among the dopings of 10¹⁷ to 10²¹ per cm³ that give the coefficient the carriers' own sign, and leave the Fermi level within 0.5 eV of the gap. At 900 K it is still rising at one of those limits."]}, "run_times": {"this_property": ["r²SCAN single point, 2 runs (10 atoms): 9 s (32 k-points) and 13 s (144 k-points) on 4 vCPUs (AMD EPYC).", "r²SCAN single point with band energies (10 atoms, 100 k-points, bands at 78 k-points): 11 s on 16 vCPUs (AMD EPYC).", "r²SCAN single point with band energies, 5 runs (10 atoms, 100 k-points): from 10 s (bands at 10 k-points) to 14 s (bands at 17 k-points) on 4 vCPUs (AMD EPYC), summing to 62 s.", "r²SCAN+SOC single point with band energies, 4 runs (10 atoms, 64 k-points): from 14 s (bands at 26 k-points) to 42 s (bands at 148 k-points) on 16 vCPUs (AMD EPYC), summing to 1.9 min.", "r²SCAN+SOC single point with band energies, 2 runs (10 atoms, 64 k-points): 38 s (bands at 172 k-points) and 58 s (bands at 171 k-points) on 16 vCPUs (Intel Xeon).", "BoltzTraP2, band interpolation and Boltzmann transport, 3 runs (10 atoms, 10 bands): from 15 s (426 irreducible k-points) to 18 s (657 irreducible k-points) on 4 vCPUs (AMD EPYC), summing to 49 s.", "Together these used 68 vCPU-minutes."]}}